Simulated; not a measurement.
{"formula": "Ba3Bi2O6", "space_group": "P-1", "property": "relaxed structure and formation energy", "method": {"name": "r²SCAN", "program": "our DFT code", "known_error": "On oxides and halides in our tests, it missed measured formation enthalpies by 0.07 eV per atom and volumes by 1% on average. Its competing phases and elements may have used any of our builds. Put on one zero, their energies agreed within 0.13 meV per atom in nine of ten, but about one magnetic run in fifty ended in another state."}, "notes": ["A learned potential took the relaxation's first steps, and DFT finished it. No distortion of lower symmetry was looked for, except any that an order of spins or orbitals brings, so the crystal may be unstable against one.", "The values with spin–orbit coupling rest on a further run, with no atom moved. All the others leave it out. In our tests on four compounds of Pb, formation energies lay 0.12 eV per atom below measured enthalpies on average without the coupling, and 0.03 below with it.", "The hull is built from a list of measured and predicted phases of these elements, in the same method. Most of those were relaxed by a learned potential and then loosely by DFT, which in a few left the potential's cell as it was.", "Without spin–orbit coupling, which lowers free atoms of Tl, Pb, Bi and Po, the cohesive energy is too high.", "A label such as Ba1 counts that element's sites, in the structure's order.", "The formation energy is relative to bcc Ba, rhombohedral Bi and O₂ molecules."], "values": {"formation_energy_eV_per_atom": -2.222, "energy_above_hull_meV_per_atom": 0, "cohesive_energy_eV_per_atom": 4.74, "band_gap_eV": 3.39, "gap_is_direct": false, "least_direct_gap_eV": 3.4, "density_g_per_cm3": 6.66, "volume_Å3_per_atom": 21.0, "magnetic_order": "none", "formation_energy_with_spin_orbit_eV_per_atom": -2.163, "band_gap_with_spin_orbit_eV": 3.33, "least_direct_gap_with_spin_orbit_eV": 3.33, "dimensions_of_bonding": 3, "is_polar": false, "nearest_neighbours_Å": {"Bi–O": 2.04, "Ba–O": 2.56}, "neighbours": {"Ba1": "6 O (2 at 2.61, 2 at 2.66 and 2 at 2.72 Å) [BaO₆ octahedron, angles 82 to 98°]", "Ba2": "6 O at 2.65 to 2.83 Å", "Ba3": "6 O (5 at 2.56 to 2.87 and 1 at 3.41 Å) [1 more O at 3.70 Å]", "Ba4 and Ba5": "7 O at 2.56 to 3.29 Å [more O from 3.65 Å]", "Bi1, Bi2 and Bi3": "3 O at 2.04 to 2.09 Å [BiO₃ trigonal pyramid]", "O1, O2, O4, O7 and O9": "1 Bi at 2.05 to 2.09 Å and 3 Ba at 2.56 to 2.87 Å", "O3 and O6": "1 Bi at 2.06 to 2.07 Å and 4 Ba (3 at 2.56 to 2.94 and 1 at 3.29 to 3.41 Å)", "O5": "1 Bi at 2.04 Å and 4 Ba at 2.73 to 3.25 Å", "O8": "1 Bi at 2.06 Å and 2 Ba at 2.58 and 2.87 Å"}, "shortest_distances_of_other_pairs_Å": {"Ba–Bi": 3.58, "Bi–Bi": 3.59, "Ba–Ba": 3.84}, "lowest_mixture_of_other_formulas": [{"formula": "Ba2Bi2O5", "space_group": "P2_1/c", "share_of_atoms": 0.818, "formation_energy_eV_per_atom": -2.091, "structure_is_from": "the Materials Project"}, {"formula": "BaO", "space_group": "Fm-3m", "share_of_atoms": 0.182, "formation_energy_eV_per_atom": -2.759, "structure_is_from": "the Materials Project"}], "energy_above_that_mixture_meV_per_atom": -9}, "structure": {"cell": {"a": 6.344, "b": 9.93, "c": 12.091, "alpha": 74.26, "beta": 89.59, "gamma": 71.58}, "sites": [["Ba", "1a", 0, 0, 0], ["Ba", "2i", 0.1159, 0.7279, 0.7838], ["Ba", "2i", 0.1799, 0.6026, 0.1997], ["Ba", "2i", 0.4065, 0.2095, 0.4254], ["Ba", "2i", 0.4925, 0.0343, 0.799], ["Bi", "2i", 0.0475, 0.8916, 0.3836], ["Bi", "2i", 0.2535, 0.5029, 0.5742], ["Bi", "2i", 0.3497, 0.3398, 0.989], ["O", "2i", 0.0278, 0.4212, 0.3456], ["O", "2i", 0.1181, 0.8757, 0.2193], ["O", "2i", 0.2229, 0.0391, 0.3699], ["O", "2i", 0.2579, 0.9453, 0.6676], ["O", "2i", 0.2758, 0.32, 0.1562], ["O", "2i", 0.2798, 0.1553, 0.9752], ["O", "2i", 0.3049, 0.7449, 0.9835], ["O", "2i", 0.3115, 0.279, 0.6396], ["O", "2i", 0.4449, 0.5557, 0.6853]], "relaxed_in": "r²SCAN", "before_relaxation": {"source": "a guess, made by putting other elements into another crystal's structure, and relaxing or resizing it with learned potentials", "space_group": "P-1", "cell": {"a": 6.353, "b": 9.926, "c": 12.206, "alpha": 74.32, "beta": 89.76, "gamma": 71.5}, "sites": [["Ba", "1a", 0, 0, 0], ["Ba", "2i", 0.122, 0.726, 0.7848], ["Ba", "2i", 0.1879, 0.6, 0.198], ["Ba", "2i", 0.404, 0.2095, 0.4249], ["Ba", "2i", 0.494, 0.0374, 0.7973], ["Bi", "2i", 0.0467, 0.8917, 0.3821], ["Bi", "2i", 0.2558, 0.5063, 0.5729], ["Bi", "2i", 0.3483, 0.3383, 0.9903], ["O", "2i", 0.0248, 0.4279, 0.3439], ["O", "2i", 0.1128, 0.8742, 0.219], ["O", "2i", 0.2174, 0.0418, 0.3669], ["O", "2i", 0.2617, 0.9456, 0.6674], ["O", "2i", 0.2719, 0.322, 0.1553], ["O", "2i", 0.2817, 0.1527, 0.9762], ["O", "2i", 0.3048, 0.7418, 0.9829], ["O", "2i", 0.3394, 0.2793, 0.6324], ["O", "2i", 0.4438, 0.56, 0.6842]]}}, "notes_on_the_results": {"notes": ["Through its 6 to 7 O, each Ba shares faces with 1 to 3 Ba, edges with 1 to 4 Ba and 0 to 2 Bi, and corners with 1 to 6 Ba and 2 to 7 Bi. Through its 3 O, Bi1 shares edges with 2 Ba, and corners with 6 Ba. Through its 3 O, Bi2 shares an edge with 1 Ba, and corners with 6 Ba. Through its 3 O, Bi3 shares an edge with 1 Ba, and corners with 9 Ba.", "An estimate puts this formula's other structure higher. It rests on a stored DFT result in VASP's r²SCAN, shifted by a fit to the scale of our DFT code's r²SCAN. Only the shift depends on a structure that a learned potential relaxed. The nearest is in space group I4/mmm, and is estimated to lie about 45 meV per atom higher.", "The relaxed crystal is itself among the listed phases, one built by analogy with a form of Ba₃Sb₂O₆.", "No moments survive from a start with parallel spins.", "The band gap is indirect, from the zone-boundary point k = (0.5, 0, −0.5) to the zone-boundary point k = (0.5, 0, 0). At their nearest, the two edges' k-points lie 0.27 Å⁻¹ apart. The least direct gap lies at the zone-boundary point k = (0.5, 0, −0.5). Here k is in the reciprocal axes of the conventional cell.", "Without spin–orbit coupling, a wide gap in r²SCAN of an oxide of Bi is typically within about 10% of the measured edge of absorption."]}, "run_times": {"relaxation_and_ground_state": ["The learned potential PET-MAD, first guess at the structure, which DFT may not use (33 atoms): 17 s on 4 vCPUs (AMD EPYC).", "Our DFT code, r²SCAN single point, 2 runs (33 atoms): 14 s (18 k-points, spin-polarised) and 24 s (72 k-points) on 16 vCPUs (AMD EPYC).", "Our DFT code, r²SCAN single point (33 atoms, 12 k-points): 16 s on 4 vCPUs (AMD EPYC).", "Our DFT code, r²SCAN relaxation (33 atoms, 18 k-points, 7 steps): 20 s on 16 vCPUs (AMD EPYC).", "Our DFT code, r²SCAN single point with band energies, 2 runs (33 atoms, 18 k-points): 12 s (bands at 23 k-points) and 20 s (bands at 54 k-points) on 16 vCPUs (AMD EPYC).", "Our DFT code, r²SCAN+SOC single point with band energies (33 atoms, 12 k-points, bands at 12 k-points): 33 s on 16 vCPUs (AMD EPYC).", "Together these used 35 vCPU-minutes."]}}